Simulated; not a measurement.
{"material": "amorphous In₁₇Sb₁₂Te₆₃Se₈", "nominal_atomic_percent": {"In": 17.0, "Sb": 12.0, "Se": 8.0, "Te": 63.0}, "how_its_cells_were_made": "A learned potential (a NEP) cooled 6 melts of about 100 atoms (starting temperature 1200 K) at 0.7 K/ps, under 0.3 GPa, and another, PET-MAD, annealed them. VASP, in r²SCAN+rVV10 without spin, then relaxed each glass's atoms and volume at 0 K. The melts were cooled under a load, which was chosen to bring six trial glasses near their measured densities. So fast a quench leaves more disorder than a real glass has, and the composition may really crystallise or unmix.", "cell": "Number 6 of 6. One cell's values scatter about the glass's.", "atoms_in_the_cell": {"In": 18, "Sb": 12, "Se": 8, "Te": 64}, "structure": {"method": "A learned potential's quench, last relaxed in r²SCAN+rVV10 by our DFT code.", "cubic_cell_side_angstrom": 15.296, "positions_angstrom": {"In": [[11.46, 9.93, 12.75], [7.8, 0.07, 1.74], [0.69, 5.04, 7.88], [9.57, 12.67, 11.01], [7.56, 2.68, 14.03], [5.06, 14.91, 14.36], [12.49, 10.58, 5.3], [4.78, 8.57, 14.02], [10.86, 2.85, 0.53], [11.44, 3.06, 6.97], [13.39, 4.36, 3.51], [7.74, 11.03, 0.41], [4.19, 0.9, 2.95], [8.1, 5.78, 6.9], [9.94, 5.71, 13.54], [13.36, 11.95, 8.89], [10.96, 1.02, 3.89], [13.32, 13.82, 12.0]], "Sb": [[4.98, 4.52, 4.27], [4.8, 7.96, 6.61], [2.7, 5.6, 12.57], [8.85, 3.12, 10.05], [14.7, 0.43, 6.31], [11.4, 6.43, 9.64], [13.34, 6.25, 0.28], [8.99, 8.87, 5.26], [6.4, 15.21, 10.59], [6.35, 11.4, 9.09], [9.73, 12.56, 3.56], [1.66, 14.11, 8.94]], "Se": [[7.08, 12.01, 11.5], [11.2, 12.73, 13.1], [11.85, 6.97, 12.38], [7.26, 8.49, 7.38], [10.25, 3.05, 13.23], [5.41, 14.3, 1.58], [12.48, 14.45, 9.55], [8.11, 2.62, 1.32]], "Te": [[0.77, 1.46, 13.62], [0.75, 9.57, 12.6], [6.8, 13.87, 7.6], [3.4, 13.32, 12.85], [2.07, 4.04, 4.17], [2.46, 0.94, 6.87], [1.69, 5.93, 2.09], [9.36, 9.07, 14.47], [5.14, 5.13, 7.07], [1.8, 2.75, 9.14], [14.18, 3.63, 6.13], [5.8, 1.95, 4.97], [9.11, 15.04, 9.55], [10.59, 5.76, 1.02], [8.44, 15.01, 4.45], [3.55, 11.62, 9.27], [12.08, 3.69, 9.71], [6.0, 6.51, 0.27], [2.99, 0.21, 11.15], [7.54, 10.77, 3.33], [0.42, 10.74, 3.49], [7.67, 15.21, 13.26], [4.48, 2.38, 14.09], [2.37, 14.5, 4.3], [10.69, 3.82, 4.18], [9.39, 13.34, 0.63], [11.53, 8.41, 3.57], [0.07, 12.15, 10.94], [14.94, 6.61, 9.97], [1.61, 6.87, 5.94], [13.63, 9.16, 7.5], [3.27, 10.09, 3.49], [7.8, 6.3, 3.99], [14.93, 12.86, 6.65], [1.08, 15.07, 0.55], [13.93, 3.53, 0.84], [10.08, 11.48, 6.46], [14.46, 7.03, 2.91], [8.52, 5.98, 9.97], [13.88, 9.86, 14.39], [3.5, 11.12, 6.24], [3.32, 2.95, 1.28], [11.79, 0.19, 6.43], [1.99, 7.71, 14.44], [5.39, 8.33, 11.29], [10.99, 10.43, 9.93], [13.17, 12.25, 3.1], [13.43, 1.1, 13.09], [5.99, 2.71, 10.35], [14.61, 0.93, 9.25], [11.55, 10.41, 1.54], [2.86, 7.43, 10.44], [5.33, 7.92, 3.78], [5.17, 13.18, 5.35], [0.08, 4.75, 12.0], [8.57, 2.88, 7.25], [1.11, 9.12, 7.55], [7.12, 5.46, 13.29], [1.54, 11.51, 1.06], [15.25, 0.35, 3.2], [5.01, 11.07, 15.15], [14.69, 12.76, 15.08], [11.92, 0.38, 1.41], [10.86, 6.79, 6.56]]}}, "density": {"method": "The volume that VASP's r²SCAN+rVV10 gave after the learned potential's quench.", "known_error": "It was about 4% under the measured density in 32 chalcogenide glasses and films.", "g_per_cm3": 5.72}, "thermal_conductivity": {"method": "Calculated by the harmonic theory of Allen and Feldman, in r²SCAN+rVV10 without spin, by our plane-wave PAW DFT code. That relaxed the cell's atoms again at its volume, to 0.003 eV/Å, and found its force constants by perturbation theory, at 300 eV and Γ. They were interpolated to 4×4×4 wavevectors, with the long-ranged forces of the Born charges. A mode's diffusivity sums its couplings to the others by the heat flux, and we gave that sum's delta function a Gaussian's standard deviation of 0.27 meV, which is four spacings of the lower half of the modes. The modes have Bose–Einstein statistics, and the structure is frozen at every temperature. Anharmonicity, the long free paths of sound waves, any electrons' heat and a film's interfaces are left out.", "known_error": "It usually reads low, and it failed its check on changes. For about 35 chalcogenide glasses and films at room temperature, it gave a median of about 0.75 of the measured value, and 0.6 to 1.15 for eight in ten. Most bulk selenides read about 0.7, as did Ge₂Sb₂Te₅, the best-measured film, while one laboratory's films and two Te-rich glasses mostly read high. It followed the changes among bulk Ge–Ga–Se glasses, but among like tellurides it did worse than assuming none. Other temperatures are unchecked, and many such glasses soften or crystallise below 600 K.", "cautions": ["Some of these results are doubtful; see the notes after them."], "at_300_k_w_per_m_k": 0.153, "along_x_y_and_z_at_300_k_w_per_m_k": [0.156, 0.135, 0.166], "by_temperature_w_per_m_k": {"100 K": 0.142, "150 K": 0.148, "200 K": 0.151, "250 K": 0.152, "300 K": 0.153, "400 K": 0.153, "500 K": 0.154, "600 K": 0.154}, "notes_on_the_results": {"cautions": ["In this cell, some interpolated modes away from Γ are imaginary, and are left out."]}}, "dielectric_response": {"method": "Perturbation theory in r²SCAN+rVV10 by our DFT code, on one shifted k-point, with the ions' part from the harmonic modes at Γ. One soft mode can dominate that part in a cell.", "known_error": "These weren't checked against measurements, and defect levels in a quenched cell's gap can inflate them. In 99 chalcogenide cells the electronic constant was a median 6% above that of a method in VASP, and the static one 9%. In this cell, the program warned that the k-points may be too few for this response.", "electronic_dielectric_constant": 16.4, "static_dielectric_constant": 81.5, "mean_born_charges_e": {"In": 3.06, "Sb": 3.64, "Se": -2.88, "Te": -1.18}}, "run_times": ["r²SCAN+rVV10 relaxation, perturbation theory with a field and Allen–Feldman sums in our DFT code (102 atoms): 3,470 s on 16 vCPUs (AMD EPYC)."]}